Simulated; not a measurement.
{"formula": "Ca4Ag5Au2", "space_group": "P2/m", "property": "orbital make-up of the electronic states", "method": {"name": "r²SCAN, with Löwdin's projections of the states", "program": "our DFT code", "known_error": "In our tests on 61 crystals, our DFT code and VASP agreed within 0.05 eV on a centre and 1 point on a share nine times in ten, but another choice of orbitals often changes a share by 10 to 60% of itself, and typically moves a centre by 0.1 eV, or by 0.3 for an early metal's d and 0.7 for a metal's p."}, "notes": ["Our DFT code projects the states on free atoms' orbitals, made orthogonal by Löwdin's method, and our own script averages over energy, so counts and shares are approximate.", "A shell's centre is the mean energy of the middle 80% of its filled states, over all its element's atoms, and its marks are the means around their 10% and 90% points. Its count includes its share of the bonds, so a formally empty shell has one too.", "Energies are from the Fermi level, and states are counted down to −12 eV. A shell may have gaps between its marks, so its centre is a mean and needn't be a level. Weight in a distant band can pull a mark far out, and the centre too.", "Densities of states are of both spins, and are converged to about 5%, except beside narrow peaks and in dips. Those at the Fermi level are averaged over about 0.1 eV, so beside a steep edge they take in its tail.", "The empty d shell of Ca is projected on for the shares, and not for the counts.", "The d shell of Ca is wide enough to take in part of the neighbours' states, so its weight at the Fermi level can be too high.", "These states are calculated without spin–orbit coupling, which would split Au 5d."], "caution": "Some of these results are doubtful; see the notes after them.", "values": {"filled_shells": {"Ag 4d": {"electrons_per_atom": 9.9, "centre_eV": -5.0, "lower_mark_eV": -5.8, "upper_mark_eV": -4.1}, "Au 5d": {"electrons_per_atom": 9.8, "centre_eV": -4.95, "lower_mark_eV": -6.0, "upper_mark_eV": -3.8}}, "states_at_the_fermi_level_per_eV_per_atom": 0.35, "mean_states_per_eV_per_atom_in_ranges_from_the_fermi_level": {"−1.5 to 0 eV": 0.3, "−0.3 to 0 eV": 0.32, "0 to 0.3 eV": 0.41, "0 to 1.5 eV": 0.57}, "shares_at_the_fermi_level_percent": {"Ca 3d": 34, "Ag 4d": 4, "Au 5d": 3, "the rest": 60}, "states_at_the_fermi_level_per_eV_per_atom_of_its_element": {"Ca 3d": 0.33, "Ag 4d": 0.03, "Au 5d": 0.049}}, "structure": {"cell": {"a": 7.295, "b": 4.098, "c": 8.74, "beta": 94.72}, "sites": [["Ca", "2m", 0.2612, 0, 0.5843], ["Ca", "2m", 0.2832, 0, 0.1264], ["Ag", "1b", 0, 0.5, 0], ["Ag", "2n", 0.0287, 0.5, 0.327], ["Ag", "2n", 0.3415, 0.5, 0.8689], ["Au", "2n", 0.4116, 0.5, 0.3552]], "relaxed_in": "r²SCAN", "starting_structure": "a calculated one from the Alexandria database"}, "ground_state": {"method": "r²SCAN", "program": "our DFT code", "energy_above_hull_meV_per_atom": 63, "magnetic_order": "none"}, "notes_on_the_results": {"notes": ["Within 1.5 eV of the Fermi level the density of states, per eV and atom and averaged over about 0.1 eV, is highest (0.73) at the upper end of that range. Within 1.5 eV of the Fermi level it is lowest (0.28) at −0.60 eV.", "The rest of the states lies in shells that aren't named, such as most elements' outer s, or in no orbital, as between the atoms. At the Fermi level it is so large that the named shells are a poor description. Most metals' empty p shells aren't projected on, so their neighbours' counts and shares take in part of that weight."]}, "run_times": {"this_property": ["Our DFT code, r²SCAN single point with density of states, 2 runs (11 atoms, 180 k-points, 1,152-point k-mesh for the density of states): 55 to 66 s each on 16 vCPUs (Intel Xeon).", "Of these, the runs added for the analysis of the shells (methods run: r²SCAN) used 15 vCPU-minutes.", "Of these, the runs added for the analysis of the Fermi level (methods run: r²SCAN) used 18 vCPU-minutes.", "A calculation may also rest on runs that weren't added for it."]}}